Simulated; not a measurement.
{"formula": "PdCu3Zn", "space_group": "C2/m", "property": "plasma frequency and Fermi velocity", "method": {"name": "r²SCAN", "program": "The DFT code and BoltzTraP2 26.3.1", "known_error": "In our tests on 28 metals, its plasma frequencies missed the measured ones by 13% in the median and were mostly too high, most of all in the magnets Fe and FeSn, at 1.7 and 2.6 times the measured."}, "notes": ["BoltzTraP2 interpolated the bands from 1145 irreducible k-points. The sums over the Fermi surface are at 300 K, without spin–orbit coupling. The plasma frequency is Drude's, unscreened. All electrons are taken to have one mean free path λ, which isn't calculated. Correlations that make electrons heavier are left out."], "caution": "The crystal's structure or ground state is in some doubt; see the notes after the results.", "values": {"plasma_frequency_eV": 7.35, "rms_fermi_velocity_1e5_m_per_s": 9.3, "resistivity_times_mean_free_path_1e-16_ohm_m2": 8.64, "lowest_plasma_frequency_eV": 6.71, "highest_plasma_frequency_eV": 7.66, "resistivity_times_mean_free_path_along_best_axis_1e-16_ohm_m2": 8.05, "resistivity_times_mean_free_path_along_worst_axis_1e-16_ohm_m2": 10.0}, "structure": {"cell": {"a": 7.157, "b": 4.113, "c": 8.865, "beta": 105.25}, "sites": [["Pd", "4i", 0.2495, 0, 0.2485], ["Cu", "4i", 0.0466, 0, 0.6392], ["Cu", "4i", 0.1466, 0, 0.9405], ["Cu", "4i", 0.3509, 0, 0.5522], ["Zn", "4i", 0.4498, 0, 0.8497]], "relaxed_in": "r²SCAN", "starting_structure": "a calculated one from the Alexandria database"}, "ground_state": {"method": "r²SCAN", "program": "dft", "energy_above_hull_meV_per_atom": 95, "magnetic_order": "none"}, "notes_on_the_results": {"notes": ["The plasma frequency is 7.66 eV at 2° from a, 7.64 along b and 6.71 at 2° from the normal to the ab plane, with a root mean square of 7.35. On their own k-mesh, these sums have 0.30 states per eV and atom at the Fermi level.", "The resistivity times λ is 8.05 × 10⁻¹⁶ Ω m² at 2° from a, 8.11 along b and 10.0 at 2° from the normal to the ab plane, with a harmonic mean of 8.64.", "The remaining notes are on the crystal's structure and ground state.", "The crystal's structure is within 0.1 Å of space group R-3m.", "Started from a learned potential's guess instead, DFT relaxes the crystal into another form, with space group C2/m and 12.57 Å³ per atom, which is 18 meV per atom lower, and which the energy above the hull doesn't count."]}, "run_times": {"this_property": ["r²SCAN single point with band energies, 6 runs (10 atoms, 405 k-points): from 15 s (bands at 572 k-points) to 46 s (bands at 320 k-points) on 16 vCPUs, summing to 2.5 min.", "BoltzTraP2, band interpolation and Boltzmann transport, 3 runs (10 atoms, 5 bands): from 13 s (163 irreducible k-points) to 21 s (1,145 irreducible k-points) on 4 vCPUs (AMD EPYC), summing to 47 s.", "Together these used 42 vCPU-minutes."]}}